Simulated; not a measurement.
{"formula": "VRh6Ga", "space_group": "P4/mmm", "property": "Bader charges", "method": {"name": "r²SCAN, with Bader's analysis of the density", "program": "our DFT code", "known_error": "In our tests on over 100 crystals, our DFT code's and VASP's mean charges of an element differed by 0.01 e in the median, and by about 0.3 e at most, in perchlorates, where our DFT code's match a calculation with all the electrons."}, "notes": ["Sites are numbered by element in the order of the structure's list, and are given only where an element's atoms differ by 0.05 e or more.", "A Bader charge is not an oxidation state: in a salt it's usually smaller, and in an alloy it also counts how the atoms share the space.", "Our own script averages the atoms' charges, and gives any maximum of the density on a bond between two like atoms of a non-metal or metalloid to those atoms.", "Electrons between the atoms, as in an electride, count as an atom's unless the density has a maximum there."], "structure": {"cell": {"a": 3.794, "c": 7.564}, "sites": [["V", "1a", 0, 0, 0], ["Rh", "1c", 0.5, 0.5, 0], ["Rh", "1d", 0.5, 0.5, 0.5], ["Rh", "4i", 0, 0.5, 0.2435], ["Ga", "1b", 0, 0, 0.5]], "relaxed_in": "r²SCAN", "starting_structure": "a calculated one from the Alexandria database"}, "values": {"mean_charges_e": {"V": 1.32, "Rh": -0.33, "Ga": 0.65}, "charges_of_unlike_sites_e": {"Rh1": -0.36, "Rh2": -0.28, "Rh3": -0.33}, "mean_basin_volumes_Å3": {"V": 8.9, "Rh": 14.8, "Ga": 11.0}}, "ground_state": {"method": "r²SCAN", "program": "our DFT code", "energy_above_hull_meV_per_atom": 9, "magnetic_order": "none"}, "run_times": {"this_property": ["Our DFT code, r²SCAN single point with Bader charges (8 atoms, 810 k-points): 24 s on 4 vCPUs (AMD EPYC)."]}}